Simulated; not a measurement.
{"formula": "Ni6GaGe", "space_group": "P4/mmm", "property": "electric field gradients and quadrupole couplings", "method": {"name": "r²SCAN", "program": "our DFT code", "known_error": "In our tests on 74 crystals, none a known magnet or with a U, 83 quadrupole couplings lay typically 10% from the measured ones, but small ones can be far off, and in four salts with nearly degenerate d orbitals Fe's Mössbauer splittings were mostly 1.6 to 3 times too large."}, "notes": ["The gradients are for atoms at rest. Vzz is the tensor's principal value of largest size. A coupling is the size of eQVzz/h, for the isotope's tabulated quadrupole moment Q (Stone, IAEA, INDC(NDS)-0833, 2021). A site's number counts its element's sites in the structure's order.", "The gradients are those of the magnetic state, whose order, uneven filling of the orbitals or slight distortion can give a site a gradient or an asymmetry that the structure's symmetry forbids. Where it makes a site's atoms differ, the largest is given. An NQR line leaves out the hyperfine field of that order, which would split it."], "caution": "Some of these results are doubtful; see the notes after them.", "structure": {"cell": {"a": 3.536, "c": 7.073}, "sites": [["Ni", "1a", 0, 0, 0], ["Ni", "1b", 0, 0, 0.5], ["Ni", "4i", 0, 0.5, 0.2512], ["Ga", "1c", 0.5, 0.5, 0], ["Ge", "1d", 0.5, 0.5, 0.5]], "relaxed_in": "r²SCAN", "starting_structure": "a calculated one from the Materials Project"}, "values": {"sites": {"Ni1": {"Vzz_1e21_V_per_m2": -1.95, "asymmetry": 0.0, "isotope": "61Ni", "quadrupole_coupling_size_MHz": 7.63, "highest_NQR_line_MHz": 3.82}, "Ni2": {"Vzz_1e21_V_per_m2": -4.02, "asymmetry": 0.0, "isotope": "61Ni", "quadrupole_coupling_size_MHz": 15.8, "highest_NQR_line_MHz": 7.88}, "Ni3": {"Vzz_1e21_V_per_m2": -3.02, "asymmetry": 0.05, "isotope": "61Ni", "quadrupole_coupling_size_MHz": 11.8, "highest_NQR_line_MHz": 5.92}, "Ga": {"Vzz_1e21_V_per_m2": 0.08, "asymmetry": 0.0, "Vzz_axis": "along c", "isotope": "69Ga", "quadrupole_coupling_size_MHz": 0.317, "highest_NQR_line_MHz": 0.158}, "Ge": {"Vzz_1e21_V_per_m2": 0.1, "asymmetry": 0.0, "isotope": "73Ge", "quadrupole_coupling_size_MHz": 0.487, "highest_NQR_line_MHz": 0.081}}}, "ground_state": {"method": "r²SCAN", "program": "our DFT code", "energy_above_hull_meV_per_atom": 0, "magnetic_order": "ferromagnetic"}, "notes_on_the_results": {"notes": ["At Ga, a coarser mesh of k-points changes the gradient by 17%.", "By Löwdin's projections, Ga's p orbital along the axis of Vzz holds 0.88 electrons, and the two across it 0.87 each on average. These counts move charge from anions to cations, so they compare only between sites with like neighbours, and to about 0.03 electron. In our tests an imbalance of under 0.2 electron followed the gradient poorly.", "The gradient at Ni1, Ni2 and Ni3 is less sure than the known error says. In our repeats of gradients over 0.3 × 10²¹ V/m² that passed our other checks, our DFT code's and VASP's sizes differed by over a quarter at 17 of 48 sites of Ni and 12 of 44 of Ir, against 4% of all others.", "At Ni1, Ni2, Ni3 and Ge, a coarser mesh of k-points may change the gradient by up to a quarter, or by 0.04 × 10²¹ V/m² where it is small.", "The remaining notes are on the crystal's structure and ground state.", "DFT often gives a metal weak moments that the real one lacks, so this one's may not be real."]}, "run_times": {"this_property": ["Our DFT code, r²SCAN single point with electric field gradients, 2 runs (8 atoms, spin-polarised): 29 s (2,028 k-points) and 55 s (4,096 k-points) on 16 vCPUs (AMD EPYC).", "Our DFT code, r²SCAN single point (8 atoms, 968 k-points, spin-polarised): 56 s on 4 vCPUs (AMD EPYC).", "Together these used 26 vCPU-minutes."]}}